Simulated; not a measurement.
{"formula": "RbTi5Se8", "space_group": "C2/m", "property": "magnetic moments under pressure", "method": {"name": "r²SCAN, from cells of slightly less and more volume with the shape and atoms relaxed, at 0 K", "program": "dft", "known_error": "In our tests of r²SCAN on three strongly magnetic metals, the net moment's fall with pressure was within 12% of the measured one in two of them, but three times too small in YFe₂, and in 29 crystals whose d ln m/d ln V was 1 or more, another meta-GGA found no magnetic order in half, and typically differed by a factor of two in the rest."}, "notes": ["The remaining notes are on the crystal's structure and ground state.", "Without a U, r²SCAN can turn an insulating sulfide or selenide with moments into a metal, as r²SCAN did GaV₄S₈ in our tests, though most such metals had no gap in HSE06 either.", "r²SCAN can give a metal moments that are too large, or that the real one lacks, and can choose the wrong order."], "caution": "Some of these results are doubtful; see the notes after them.", "structure": {"cell": {"a": 19.044, "b": 3.663, "c": 9.202, "beta": 104.34}, "sites": [["Rb", "2a", 0, 0, 0], ["Ti", "2d", 0, 0.5, 0.5], ["Ti", "4i", 0.1554, 0, 0.494], ["Ti", "4i", 0.2087, 0, 0.8515], ["Se", "4i", 0.0735, 0, 0.6702], ["Se", "4i", 0.2597, 0, 0.3384], ["Se", "4i", 0.3377, 0, 0.0036], ["Se", "4i", 0.412, 0, 0.6766]], "relaxed_in": "r²SCAN", "starting_structure": "a calculated one from the Materials Project"}, "values": {"log_moment_slope_with_log_volume": 1.4, "hydrostatic_bulk_modulus_GPa": 50.0}, "ground_state": {"method": "r²SCAN", "program": "dft", "energy_above_hull_meV_per_atom": 0, "magnetic_order": "antiferromagnetic", "kind_of_order_is_decided_in_this_method": false}, "notes_on_the_results": {"notes": ["With 2% less and more volume (steps of 0.02 in ln V), and the shape and atoms relaxed, in the same magnetic order, the pressure changes by +1.05 and −0.95 GPa, which is a bulk modulus of 50.0 GPa. Each 1% of volume changes a by 0.35%, b by 0.29% and c by 0.39%, and the angles too.", "The integral of the spin density's size, which is 0.34 μB per atom, changes by −2.95% when squeezed and by +2.65% when stretched, so d ln m/d ln V is 1.40.", "Its elastic constants didn't settle whether the structure is mechanically stable, and these results are for it with its symmetry kept.", "The remaining notes are on the crystal's structure and ground state.", "The magnetic order is undecided, since the lowest states are too close to rank with confidence."]}, "run_times": {"this_property": ["r²SCAN relaxation in a fixed cell, 7 runs (28 atoms, 180 k-points, spin-polarised): from 82 s (3 steps) to 4.4 min (4 steps) on 16 vCPUs, summing to 20 min."]}}